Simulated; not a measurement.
{"formula": "IrZn", "space_group": "C2/m", "property": "Bader charges", "method": {"name": "r²SCAN, with Bader's analysis of the density", "program": "our DFT code", "known_error": "In our tests on over 100 crystals, our DFT code's and VASP's mean charges of an element differed by 0.01 e in the median, and by about 0.3 e at most, in perchlorates, where our DFT code's match a calculation with all the electrons."}, "notes": ["A Bader charge is not an oxidation state: in a salt it's usually smaller, and in an alloy it also counts how the atoms share the space.", "Our own script averages the atoms' charges, and gives any maximum of the density on a bond between two like atoms of a non-metal or metalloid to those atoms.", "Electrons between the atoms, as in an electride, count as an atom's unless the density has a maximum there.", "The values leave out spin–orbit coupling."], "values": {"mean_charges_e": {"Ir": -0.57, "Zn": 0.57}, "mean_basin_volumes_Å3": {"Ir": 17.3, "Zn": 10.4}}, "structure": {"cell": {"a": 9.66, "b": 2.777, "c": 4.511, "beta": 113.46}, "sites": [["Ir", "4i", 0.135, 0, 0.2948], ["Zn", "4i", 0.3864, 0, 0.2119]], "relaxed_in": "r²SCAN", "starting_structure": "a calculated one from the Open Quantum Materials Database"}, "ground_state": {"method": "r²SCAN", "program": "our DFT code", "energy_above_hull_meV_per_atom": 0, "magnetic_order": "none"}, "run_times": {"this_property": ["Our DFT code, r²SCAN single point with Bader charges (4 atoms, 4,096 k-points): 16 s on 16 vCPUs (AMD EPYC)."]}}